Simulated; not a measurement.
{"title": "On β-PbF₂(111), one Pb atom takes 1 I in exchange for the surface's halide", "sort": "ligand exchange", "process": "A model of a step in thermal atomic layer etching. Materials and reagents are varied systematically, so this pair needn't be a known or workable etch.", "surface": "β-PbF₂(111). The reacting atom is one of the top Pb atoms, chosen for its low coordination. It starts with 7 F as neighbours, of which no F is terminal.", "notation": "Each energy is that of its equation's right side less the left, so it's negative where energy is released. What isn't in square brackets is a gas.", "series": [{"series": "On fluorides and fluorinated surfaces, a metal atom takes 1 I in exchange for the surface's halide", "what_changes": "the surface", "here": "β-PbF₂(111)"}, {"series": "On the (111) face of a fluorite difluoride, a metal atom takes 1 I in exchange for the surface's halide", "what_changes": "the compound", "here": "PbF₂"}, {"series": "On β-PbF₂(111), one Pb atom takes 1 of an anionic ligand in exchange for the surface's halide", "what_changes": "the ligand", "here": "I"}, {"series": "On β-PbF₂(111), one Pb atom takes one I after another", "what_changes": "their number", "here": 1}], "method": {"slab": "The slab was cut from the crystal, at r²SCAN+rVV10's lattice, as a stoichiometric and nonpolar one whose ending the learned potential PET-MAD chose. Both its sides were relaxed in r²SCAN+rVV10 before its lowest atoms were held. For this record DFT relaxed all but the 18 held atoms of the slab's 81 (Pb₂₇F₅₄), in a periodic cell of 12.50 by 12.50 Å at 60° (1.35 nm²) that is 27.5 Å high.", "dft": "Plane-wave PAW DFT in our DFT code, with a cutoff of 570 eV (around which the plane waves fade out), the Γ point alone, Gaussian smearing of 0.02 eV and a dipole correction. Each gas is one molecule in a box, at the same cutoff. Structures were converged on r²SCAN+rVV10's own forces, to 0.03 eV/Å unless a doubt says otherwise, by our optimiser, in which a learned potential only chooses the next point. Each energy is then a single point with a search for lower electronic states, magnetic ones included. The values in HSE06-D3(BJ), rev-vdW-DF2, RPBE and ωB97M-V are such single points on r²SCAN+rVV10's structures, and not those methods' own minima or saddles. RPBE has no dispersion term, so can put a state that dispersion binds, as it does a large adsorbed molecule, far too high.", "search": "Each changed surface was searched with the potential PET-MAD-S 1.6, learned from r²SCAN without spin, with D3(BJ) added, in 144 to 528 relaxations from random starts, short hot dynamics, ligands placed anew and hops of anions. Only forms in which every ligand is whole and bonded to the reacting atom, and no other metal atom has moved by over 1.6 Å, were counted. Those counts include a deeper search, from new starts and with more moves of anions, for the surface without its Pb atom and 2 F. The vacancy was also searched without the limit on moves, which gained 0.1 eV at most. Molecules' shapes and spins were searched with the learned potential OrbMol-v2. DFT relaxed the lowest one or few of each, and its own lowest is given. A lower form may exist.", "crystal": "The bulk crystal is PbF₂ in the space group Fm-3m, relaxed in r²SCAN+rVV10, with a 6×6×6 mesh of k-points."}, "known_errors": ["This sort missed our check against the temperatures at which chlorosilanes and TiCl₄ begin to etch fluoride powders, which tests only an order. Over 17 cases, the energy of an atom's whole removal from one flat face in r²SCAN+rVV10 put 28 of 38 like pairs (74%) in the measured order, where the mark was 75% and chance gives 50%. Those cases rest on seven slabs, and no other ligand or sort of surface was tested.", "A search with twice the effort and another seed led DFT to a form of one of the changed surfaces over 0.1 eV lower in 11 of 46 repeated cases (by up to 1.33 eV). Those repeats were made without any deeper search. On halides, slabs with 1.5 to 2.1 times the atoms changed 12 cases' energies by 0.076 eV on average (2.1% of their mean size), and by at most 0.22. VASP, on the same structures and where it found the same total moments, changed 26 cases' energies by 0.035 eV on average (1.3% of their mean size), and by at most 0.18. A finer k-mesh changed 24 cases' energies by 0.007 eV on average (0.2% of their mean size), and by at most 0.08.", "With two or more ligands on the atom, one search alone can miss a far lower form. ", "Molecules and crystals passed our check of the changes between like cases, against measured or tabulated enthalpies, which include the vibrations that these energies lack. r²SCAN+rVV10's mean errors, with their shares of the enthalpies' mean size, were 0.17 eV (5%) for 19 sublimations of halides, 0.10 eV (9%) for 13 gaseous dimers and adducts, 0.31 eV (33%) for 9 gas reactions that each exchange two to four F for Cl (half of it from InF₃ alone) and 0.33 eV (35%) for 4 reactions that form gaseous acetylacetonates. In the first two groups its values mostly lie above the enthalpies. On r²SCAN+rVV10's structures the four shares were 4, 8, 50 and 52% in HSE06-D3(BJ); 11, 10, 39 and 46% in rev-vdW-DF2; 43, 42, 41 and 53% in RPBE; 4, 5, 35 and 24% in ωB97M-V.", "Energies are electronic ones, extrapolated to no smearing, with no zero-point, thermal or entropy terms and no spin–orbit coupling. They hold for this slab and coverage, and the slab's size wasn't varied for this case.", "These are differences between minima. No barrier was calculated, nor any decomposition of the ligands, and each gas is the one written molecule, though some would condense or form larger ones."], "doubts": ["Some of these results are doubtful; see the notes after them."], "values": [{"quantity": "energy to take up the last ligand from its acid", "definition": "[the starting surface] + HI → [the surface with 1 I on its Pb atom and 1 F fewer] + HF", "eV": {"r²SCAN+rVV10": -0.75, "HSE06-D3(BJ)": -0.69, "rev-vdW-DF2": -0.17, "RPBE": 0.53, "ωB97M-V": -0.72}, "agreement": "The 4 methods with dispersion agree on the sign, and span 0.58 eV, or 77% of r²SCAN+rVV10's value. RPBE, without dispersion, has the opposite sign to r²SCAN+rVV10."}, {"quantity": "energy for the atom to leave with its ligands", "definition": "[the surface with 1 I on its Pb atom and 1 F fewer] → [the surface without its Pb atom and 2 F] + PbFI", "eV": {"r²SCAN+rVV10": 2.94, "HSE06-D3(BJ)": 3.12, "rev-vdW-DF2": 2.88, "RPBE": 1.8, "ωB97M-V": 2.99}, "agreement": "The 4 methods with dispersion agree on the sign, and span 0.24 eV, or 8% of r²SCAN+rVV10's value. RPBE, without dispersion, has the same sign as r²SCAN+rVV10."}, {"quantity": "energy for the atom to leave as its plain halide", "definition": "[the starting surface] → [the surface without its Pb atom and 2 F] + PbF₂", "eV": {"r²SCAN+rVV10": 2.88, "HSE06-D3(BJ)": 3.24, "rev-vdW-DF2": 3.33, "RPBE": 2.96, "ωB97M-V": 2.92}, "agreement": "The 4 methods with dispersion agree on the sign, and span 0.45 eV, or 16% of r²SCAN+rVV10's value. RPBE, without dispersion, has the same sign as r²SCAN+rVV10."}, {"quantity": "energy of the whole removal from this site", "definition": "[the starting surface] + HI → [the surface without its Pb atom and 2 F] + PbFI + HF", "eV": {"r²SCAN+rVV10": 2.19, "HSE06-D3(BJ)": 2.43, "rev-vdW-DF2": 2.71, "RPBE": 2.32, "ωB97M-V": 2.27}, "agreement": "The 4 methods with dispersion agree on the sign, and span 0.52 eV, or 24% of r²SCAN+rVV10's value. RPBE, without dispersion, has the same sign as r²SCAN+rVV10."}, {"quantity": "energy of the whole removal from the bulk crystal", "definition": "[one Pb atom's share of the bulk crystal] + HI → PbFI + HF", "eV": {"r²SCAN+rVV10": 1.92, "HSE06-D3(BJ)": 1.68, "rev-vdW-DF2": 1.68, "RPBE": 0.79, "ωB97M-V": 1.9}, "agreement": "The 4 methods with dispersion agree on the sign, and span 0.24 eV, or 12% of r²SCAN+rVV10's value. RPBE, without dispersion, has the same sign as r²SCAN+rVV10."}, {"quantity": "energy to take up the last ligand from another reagent", "definition": "[the starting surface] + SiI₄ → [the surface with 1 I on its Pb atom and 1 F fewer] + SiFI₃", "eV": {"r²SCAN+rVV10": -1.32, "HSE06-D3(BJ)": -1.07, "rev-vdW-DF2": -0.67, "RPBE": 0.04, "ωB97M-V": -1.29}, "agreement": "The 4 methods with dispersion agree on the sign, and span 0.65 eV, or 49% of r²SCAN+rVV10's value. RPBE, without dispersion, has the opposite sign to r²SCAN+rVV10."}, {"quantity": "energy of the whole removal from this site by that reagent", "definition": "[the starting surface] + SiI₄ → [the surface without its Pb atom and 2 F] + PbFI + SiFI₃", "eV": {"r²SCAN+rVV10": 1.62, "HSE06-D3(BJ)": 2.05, "rev-vdW-DF2": 2.2, "RPBE": 1.84, "ωB97M-V": 1.69}, "agreement": "The 4 methods with dispersion agree on the sign, and span 0.58 eV, or 36% of r²SCAN+rVV10's value. RPBE, without dispersion, has the same sign as r²SCAN+rVV10."}], "notes": ["With 1 I, 1 of the surface's own F has gone to a new site, and that state's energy includes this, on which the methods can differ much."], "states": {"about": "All of these are r²SCAN+rVV10's, unless a key names another method. An atom's number is its place in the cell, and a bonded neighbour is any atom within about 1.3 times the sum of the covalent radii. A slab's gap and edges are those of the whole thin slab at its k-points, surface states and underside included, so they aren't the material's own. Where a molecule has no bound empty level, its LUMO is a state of its box. The dipole is the whole cell's, and is positive where its positive end is on top. Numbers differ from state to state. Positions are those of the reacting atom, its ligands and their bonded neighbours, or of the atoms around a vacancy, with the vacuum along +z.", "each": [{"state": "the starting surface", "formula": "Pb₂₇F₅₄", "bonded_neighbours_Å": {"Pb26": "F46 2.46, F64 2.48, F66 2.49, F72 2.50, F51 2.57, F37 2.57, F59 2.57"}, "bonds_that_tie_it_to_the_surface_Å": {"Pb26": [2.46, 2.48, 2.49, 2.5, 2.57, 2.57, 2.57]}, "bader_charges_e": {"Pb26": 1.61}, "gap_eV": {"r²SCAN+rVV10": 4.77, "HSE06-D3(BJ)": 5.63}, "band_edges_from_the_vacuum_eV": {"r²SCAN+rVV10": {"highest_filled": -6.68, "lowest_empty": -1.91}, "HSE06-D3(BJ)": {"highest_filled": -7.22, "lowest_empty": -1.59}}, "dipole_e_Å": 0.02, "positions_Å": "Pb26 4.16 7.22 13.39; F37 2.08 8.42 12.50; F46 4.16 7.21 10.93; F51 6.25 8.42 12.49; F59 4.17 4.81 12.49; F64 4.16 9.62 14.04; F66 2.08 6.01 14.03; F72 6.25 6.01 14.04"}, {"state": "the surface with 1 I on its Pb atom and 1 F fewer", "formula": "Pb₂₇IF₅₃", "other_starts_relaxed_by_dft_lie_higher_by_eV": [0.0, 0.15, 0.19], "bonded_neighbours_Å": {"Pb26": "F63 2.41, F71 2.41, F46 2.47, F58 2.49, F37 2.49, F65 2.55, I81 3.43"}, "bonds_that_tie_it_to_the_surface_Å": {"Pb26": [2.41, 2.41, 2.47, 2.49, 2.49, 2.55]}, "ligands'_bonds_to_metal_atoms_Å": ["I: I81–Pb20 3.43, I81–Pb26 3.43, I81–Pb27 3.43"], "rise_from_its_starting_place_Å": -0.16, "bader_charges_e": {"Pb26": 1.52, "I81": -0.68}, "gap_eV": {"r²SCAN+rVV10": 3.87, "HSE06-D3(BJ)": 4.55}, "band_edges_from_the_vacuum_eV": {"r²SCAN+rVV10": {"highest_filled": -6.27, "lowest_empty": -2.4}, "HSE06-D3(BJ)": {"highest_filled": -6.63, "lowest_empty": -2.08}}, "dipole_e_Å": -0.16, "positions_Å": "Pb20 8.37 7.19 13.22; Pb26 4.13 7.19 13.22; Pb27 6.25 10.86 13.23; F37 2.07 8.42 12.53; F46 3.99 7.12 10.76; F58 4.16 4.81 12.54; F63 4.76 9.28 12.19; F65 2.02 5.98 14.01; F71 6.25 6.70 12.19; I81 6.25 8.41 15.62"}, {"state": "HI", "formula": "HI", "bonded_neighbours_Å": {"H1": "I2 1.61"}, "bader_charges_e": {"H1": -0.06, "I2": 0.06}}, {"state": "HF", "formula": "HF", "bonded_neighbours_Å": {"H1": "F2 0.92"}, "bader_charges_e": {"H1": 0.72, "F2": -0.72}}, {"state": "the surface without its Pb atom and 2 F", "formula": "Pb₂₆F₅₂", "other_starts_relaxed_by_dft_lie_higher_by_eV": [0.0, 0.25, 0.3, 0.65], "bonded_neighbours_Å": {"F50": "Pb20 2.33, Pb26 2.54, Pb12 2.54", "F45": "Pb12 2.37, Pb16 2.39, Pb5 2.52", "F58": "Pb25 2.28, Pb16 2.54, Pb19 2.54", "F63": "Pb26 2.42, Pb24 2.44", "Pb12": "F45 2.37, F35 2.44, F46 2.49, F50 2.54, F53 2.55, F48 2.58", "Pb26": "F53 2.32, F63 2.42, F42 2.43, F28 2.47, F50 2.54", "Pb16": "F45 2.39, F47 2.47, F58 2.54, F33 2.54, F48 2.55, F57 2.61", "Pb19": "F60 2.29, F57 2.37, F69 2.42, F62 2.50, F67 2.51, F58 2.54"}, "gap_eV": {"r²SCAN+rVV10": 4.49, "HSE06-D3(BJ)": 5.12}, "dipole_e_Å": 0.52, "positions_Å": "Pb12 6.17 8.35 10.04; Pb16 4.12 4.87 10.03; Pb19 6.11 3.58 13.36; Pb26 6.07 10.81 13.14; F45 4.17 7.19 10.60; F50 6.45 8.37 12.56; F58 3.92 4.55 12.54; F63 3.94 10.31 12.09"}, {"state": "PbFI", "formula": "PbIF", "bonded_neighbours_Å": {"Pb1": "F2 2.05, I3 2.81"}, "bader_charges_e": {"Pb1": 1.16, "F2": -0.71, "I3": -0.45}, "homo_lumo_gap_eV": {"r²SCAN+rVV10": 3.1, "HSE06-D3(BJ)": 3.67}, "positions_Å": "Pb1 8.48 8.79 8.22; F2 9.75 7.22 8.54; I3 6.25 7.28 7.45"}, {"state": "PbF₂", "formula": "PbF₂", "bonded_neighbours_Å": {"Pb1": "F2 2.04, F3 2.04"}, "bader_charges_e": {"Pb1": 1.42, "F3": -0.71}}, {"state": "SiI₄", "formula": "SiI₄", "bonded_neighbours_Å": {"Si1": "I5 2.44, I3 2.44, I2 2.44, I4 2.44"}, "bader_charges_e": {"Si1": 2.04, "I5": -0.51}}, {"state": "SiFI₃", "formula": "SiI₃F", "bonded_neighbours_Å": {"Si1": "F2 1.58, I5 2.42, I3 2.42, I4 2.42"}, "bader_charges_e": {"Si1": 2.5, "F2": -0.87, "I5": -0.54}}]}, "notes_on_the_results": {"doubts": ["With a first anionic ligand this site rebuilds locally, which in three cases gained only 0.1 to 0.2 eV in r²SCAN+rVV10. The other methods probably differ mostly over that, and not over the exchange. The vacancy rebuilds likewise.", "Against the bulk crystal the vacancy costs 0.27 eV in r²SCAN+rVV10 but 0.74 in HSE06-D3(BJ), so its form may be peculiar to the former."]}, "run_times": ["r²SCAN+rVV10 relaxation in our DFT code, with the learned potential PET-MAD choosing the steps, 14 runs (78 to 81 atoms): 27 to 258 s each on 16 vCPUs (AMD EPYC, Intel Xeon).", "r²SCAN+rVV10 single point in our DFT code, with a search for lower electronic states, 14 runs (78 to 81 atoms): 44 to 108 s each on 16 vCPUs (AMD EPYC, AMD EPYC 9755, Intel Xeon).", "search for low forms with the learned potential PET-MAD and D3(BJ), 5 runs (78 to 81 atoms): 880 to 4,477 s each on 16 vCPUs (AMD EPYC, Intel Xeon).", "search for low forms with the learned potential PET-MAD and D3(BJ) (81 atoms): 1,565 s on 32 vCPUs (AMD EPYC).", "rev-vdW-DF2 single point in our DFT code, with a search for lower electronic states, 4 runs (78 to 81 atoms): 28 to 47 s each on 16 vCPUs (AMD EPYC, Intel Xeon, Intel Xeon 6975P-C).", "RPBE single point in our DFT code, with a search for lower electronic states, 4 runs (78 to 81 atoms): 20 to 96 s each on 16 vCPUs (AMD EPYC, AMD EPYC 9755, Intel Xeon).", "HSE06-D3(BJ) single point in our DFT code, with a search for lower electronic states (81 atoms): 15 s on one H200.", "ωB97M-V single point in our DFT code, with a search for lower electronic states (81 atoms): 24 s on one H200.", "HSE06-D3(BJ) single point in our DFT code, with a search for lower electronic states (81 atoms): 13 s on one H100.", "ωB97M-V single point in our DFT code, with a search for lower electronic states (81 atoms): 23 s on one H100.", "search for a molecule's low forms with the learned potential OrbMol-v2, 6 runs (2 to 5 atoms): 9 to 18 s each on 8 vCPUs (AMD EPYC).", "r²SCAN+rVV10 relaxation of a molecule in our DFT code, with the learned potential OrbMol-v2 choosing the steps, 6 runs (2 to 5 atoms): 12 to 22 s each on 16 vCPUs (AMD EPYC).", "r²SCAN+rVV10 single point of a molecule in our DFT code, with a search for lower electronic states, 6 runs (2 to 5 atoms): 32 to 155 s each on 8 vCPUs (AMD EPYC, Intel Xeon).", "rev-vdW-DF2 single point of a molecule in our DFT code, with a search for lower electronic states, 6 runs (2 to 5 atoms): 18 to 28 s each on 8 vCPUs (AMD EPYC, AMD EPYC 9755).", "RPBE single point of a molecule in our DFT code, with a search for lower electronic states, 6 runs (2 to 5 atoms): 9 to 33 s each on 8 vCPUs (AMD EPYC, Intel Xeon).", "HSE06-D3(BJ) single point of a molecule in our DFT code, with a search for lower electronic states, 4 runs (2 to 3 atoms): 19 to 91 s each on 8 vCPUs (AMD EPYC, Intel Xeon).", "ωB97M-V single point of a molecule in our DFT code, with a search for lower electronic states, 4 runs (2 to 3 atoms): 59 to 238 s each on 8 vCPUs (AMD EPYC, Intel Xeon).", "HSE06-D3(BJ) single point in our DFT code, with a search for lower electronic states, 2 runs (78 atoms): 215 to 240 s each on 16 vCPUs (AMD EPYC, Intel Xeon).", "ωB97M-V single point in our DFT code, with a search for lower electronic states, 2 runs (78 atoms): 527 to 696 s each on 16 vCPUs (AMD EPYC).", "HSE06-D3(BJ) single point of a molecule in our DFT code, with a search for lower electronic states, 2 runs (5 atoms): 11 to 17 s each on one H200.", "ωB97M-V single point of a molecule in our DFT code, with a search for lower electronic states, 2 runs (5 atoms): 18 to 20 s each on one H200.", "r²SCAN+rVV10 single point of the bulk crystal in our DFT code, with a search for lower electronic states (3 atoms): 4 s on 16 vCPUs (AMD EPYC).", "rev-vdW-DF2 single point of the bulk crystal in our DFT code, with a search for lower electronic states (3 atoms): 3 s on 16 vCPUs (AMD EPYC).", "RPBE single point of the bulk crystal in our DFT code, with a search for lower electronic states (3 atoms): 3 s on 16 vCPUs (AMD EPYC).", "HSE06-D3(BJ) single point of the bulk crystal in our DFT code, with a search for lower electronic states (3 atoms): 36 s on 16 vCPUs (AMD EPYC).", "ωB97M-V single point of the bulk crystal in our DFT code, with a search for lower electronic states (3 atoms): 15 s on one H200."]}